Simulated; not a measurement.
{"step": "Ir(acac)* → Ir(CH3C(O)CHC(CH2)O)* + H*", "abbreviations": {"acac": "acetylacetonate, C5H7O2"}, "face": "Ir(100)", "about": "Part of a network of reactions for the thermal atomic layer deposition of Ir on itself. The slab was cut from the crystal at rev-vdW-DF2's lattice (a = 3.859 Å), and is 7.7 Å thick, with its lowest 60% of atoms held. In rev-vdW-DF2 its surface energy is 22% above that of the lowest face that was tried, (111). In rev-vdW-DF2's tests of this slab with Cl, CO and an adatom, a finer k-mesh than the energies' moved an energy of adsorption by up to 0.009 eV (0.5%), a wider cell (where the site was the same) by 0.02 eV (0.9%), and more held layers by 0.06 eV (3.3%), where the percentages are of those energies' mean size. This face is as it was cut. A real clean Ir(100) takes on a denser, nearly hexagonal top layer, which many adsorbates undo, and which wasn't calculated.", "method": "Plane-wave PAW DFT in our DFT code. rev-vdW-DF2 made the structures and vibrations, from starts that learned potentials proposed, and r²SCAN+rVV10, optB88-vdW and RPBE are single points on those structures. optB88-vdW is close kin to rev-vdW-DF2, so their agreement shows little, and RPBE has no dispersion, so it binds large fragments too weakly. A star marks what is adsorbed. Each fragment is alone in its cell on a clean face, where a film that grows is crowded and rough. Energies are electronic, with no zero-point energy unless they say so. The slab is Ir80, with its lowest 48 atoms held, in a cell of 1.19 nm² by 25 Å, with a dipole correction. Its k-mesh is 2×2 shifted for structures and 3×3 shifted for energies, which are extrapolated from a Gaussian smearing of 0.2 eV. Each energy had a search for lower electronic states. rev-vdW-DF2's also tested for a magnet, and the other methods have spin only where it found one. Wavenumbers are with the slab held still, so by the reduced mass the stretch of a bond to one of its atoms is too low, by up to about half where that atom is much the lighter. Reactants and products are each at their lowest found, and apart, from runs that aren't among those timed here. Atoms count as bonded within 1.22 times the sum of their covalent radii plus 0.1 Å, and hollows of different stacking aren't told apart.", "search": "The learned potential PET-MAD began 18 scans and 40 guesses with the bonds half made, and refined the lowest, which it also tried at 24 other places. Another learned potential climbed from 32 copies of the lowest tops. DFT tried 2 of the lowest paths, and a lower one may exist. Moves between sites and conformers are taken to be faster than the step. One calculator jumped between all these structures, which is the likely cause of any warning on its trajectory's energy.", "known_errors": ["Against 15 barriers of small molecules on Ru, Rh, Ir and NiAl, derived from measurements (three are those of functionals that match molecular beams, one of them RPBE), the mean absolute error was 0.41 eV (46% of the mean size) in rev-vdW-DF2, 0.50 (55%) in r²SCAN+rVV10, 0.35 (39%) in optB88-vdW and 0.16 (18%) in RPBE. On average rev-vdW-DF2 put the 7 from the gas 0.56 eV (77%) too low, the 5 splittings on the surface 0.29 eV (31%) too low and the 3 recombinations 0.28 eV (22%) too high. In rev-vdW-DF2, 29 differences between them of over 0.2 eV (0.87 on average) were 58% off, and 86% had the right sign. So rev-vdW-DF2 missed our pass mark (0.2 eV and 25%, with differences under 50% off and 85% right in sign). RPBE met it. Trends between faces are barely tested. No measured case had a halogen, a precursor or a large ligand, or was on Mo or a silicide.", "In all 26 whole reactions that were checked against tabulated enthalpies (of metal halides, carbonyls and RuO₄), all four methods put the way from the gaseous precursor to the film too far uphill, by a mean 1.6 to 1.9 eV a molecule (47% to 57% of the mean size). Their spread doesn't show this error, and how it's shared among the steps is unknown.", "A random 162 steps were searched again on PET-MAD alone, about three times as hard and from another seed. In rev-vdW-DF2 its top was over 0.1 eV lower (about 14% of a typical barrier) in 24, and that much higher in 11. Only 10 of the lower ones were converged saddles that lead to the products, and those were at most 0.5 eV lower.", "As a test of the program alone, VASP made r²SCAN+rVV10 single points on the same structures for 1099 steps of smaller fragments without spin. Its barriers differed from our DFT code's by a mean 0.004 eV (0.6% of their mean size), and by at most 0.03."], "outcome": "The top is a saddle that was converged on DFT's forces, with a negative curvature along its mode. DFT relaxations from its two sides gave the structures before and after it. Those could stop at 0.05 eV/Å, so either may be a shelf and no true minimum.", "top_above_the_reactants_eV": {"rev-vdW-DF2": 0.59, "r²SCAN+rVV10": 0.57, "optB88-vdW": 0.68, "RPBE": 0.7, "range": "0.13 eV, 20% of their mean size (0.11 eV without RPBE)"}, "reaction_energy_eV": {"rev-vdW-DF2": -0.5, "r²SCAN+rVV10": -0.65, "optB88-vdW": -0.48, "RPBE": -0.4, "range": "0.25 eV, 49% of their mean size (0.17 eV without RPBE)", "signs": "agree"}, "rates": {"about": "By transition-state theory, at kT/h over the highest in free energy of the top and the two sides, with no tunnelling, diffusion or count of equivalent paths. Where two fragments meet, a constant is per site, and is to be multiplied by both coverages. The adsorbate's atoms vibrate harmonically on a rigid slab, with imaginary modes and those under 50 cm⁻¹ raised to that, which understates the entropy of what is loosely bound.", "°C": [200, 300, 400], "forward": {"rev-vdW-DF2_zero_point_change_to_the_top_eV": -0.15, "rev-vdW-DF2_prefactor_over_the_top_at_300_°C_per_s": "4.6e+12", "log10_rate_constant_per_s": {"rev-vdW-DF2": [7.9, 8.8, 9.4], "r²SCAN+rVV10": [8.1, 9.0, 9.5], "optB88-vdW": [7.0, 8.0, 8.7], "RPBE": [6.7, 7.8, 8.6], "range": [1.4, 1.2, 0.9], "range_without_RPBE": [1.1, 1.0, 0.8]}}, "backward": {"rev-vdW-DF2_zero_point_change_to_the_top_eV": -0.04, "rev-vdW-DF2_prefactor_over_the_top_at_300_°C_per_s": "4.7e+12", "log10_rate_constant_per_s": {"rev-vdW-DF2": [1.6, 3.5, 4.9], "r²SCAN+rVV10": [0.1, 2.3, 3.9], "optB88-vdW": [0.8, 2.9, 4.4], "RPBE": [1.4, 3.4, 4.8], "range": [1.5, 1.2, 1.0], "range_without_RPBE": [1.5, 1.2, 1.0]}}}, "in_rev-vdW-DF2": {"apart": {"Ir(acac)*": "Ir to 4 Ir; C to 1 Ir (×3); O to 1 Ir", "Ir(CH3C(O)CHC(CH2)O)*": "Ir to 4 Ir; C to 1 Ir (×2); O to 2 Ir", "H*": "H to 2 Ir"}, "along_the_path": {"before": {"eV_against_the_top_on_the_structures_mesh": -0.43, "parting_C2–H3_Å": 1.1, "bonded": "Ir to 4 Ir; C to 1 Ir (×2); O to 1 Ir"}, "top": {"eV_against_the_top_on_the_structures_mesh": 0.0, "parting_C2–H3_Å": 1.44, "bonded": "Ir to 4 Ir; C to 1 Ir (×4); H to 1 Ir; O to 1 Ir"}, "after": {"eV_against_the_top_on_the_structures_mesh": -0.57, "parting_C2–H3_Å": 2.41, "bonded": "Ir to 4 Ir; C to 1 Ir (×4); H to 2 Ir; O to 1 Ir"}}, "at_the_top": {"bonds_to_the_slab_Å": {"Ir1–Ir(s)": [2.5, 2.55, 2.56, 2.59], "C2–Ir(s)": [2.35], "H3–Ir(s)": [1.73], "C6–Ir(s)": [2.15], "C8–Ir(s)": [2.17], "C10–Ir(s)": [2.47], "O15–Ir(s)": [2.07]}, "own_bonds_Å": {"C2–C6": 1.52, "Ir1–O7": 1.96, "C6–O7": 1.4, "C6–C8": 1.5, "C8–C10": 1.45, "C10–C11": 1.51, "C10–O15": 1.32}, "bader_charge_e": -0.45, "bader_charges_e": {"Ir1": 0.28, "C2": -0.12, "C6": 0.46, "O7": -0.92, "C8": -0.1, "C10": 0.65, "C11": 0.02, "O15": -1.02}, "work_function_eV": {"clean": 5.81, "with_it": 5.0}, "d_band_centre_of_the_bonded_atoms_when_clean_eV": -2.02, "largest_move_of_a_slab_atom_Å": 0.14, "wavenumbers_cm-1": "878i 76 95 108 111 131 154 188 201 222 292 307 341 394 463 466 488 547 584 596 689 767 779 868 882 952 980 999 1048 1084 1137 1180 1293 1338 1363 1376 1404 1411 1692 2917 2919 2977 2996 3025 3031", "structure_Å": "Ir1 0.00 0.00 1.69; C2 -1.64 3.19 2.26; H3 -2.50 3.94 1.39; H4 -0.57 3.30 2.46; H5 -2.20 3.71 3.06; C6 -2.04 1.72 2.12; O7 -1.25 0.88 2.90; C8 -3.52 1.50 2.17; H9 -4.08 2.31 2.65; C10 -4.22 0.23 2.28; C11 -5.53 0.21 3.03; H12 -6.05 1.18 3.00; H13 -6.19 -0.57 2.64; H14 -5.30 -0.03 4.08; O15 -3.69 -0.95 2.05; Ir(s) -1.46 1.34 0.08; Ir(s) -1.32 -1.44 0.03; Ir(s) 1.40 1.30 0.07; Ir(s) 1.40 -1.46 0.07; Ir(s) -1.36 4.06 0.10; Ir(s) -4.17 1.38 0.10; Ir(s) -4.09 -1.43 0.08"}}, "run_times": ["a search for a fragment's poses with the learned potential PET-MAD (95 atoms): 1,424 s on 16 vCPUs (Intel Xeon).", "a search for a step's saddles with the learned potential PET-MAD (95 atoms): 1,072 s on 16 vCPUs (AMD EPYC).", "rev-vdW-DF2 search for a saddle and its ends in our DFT code, with the learned potential PET-MAD choosing the steps (95 atoms): 871 s on 16 vCPUs (AMD EPYC).", "rev-vdW-DF2 relaxation of a slab in our DFT code (80 atoms): 58 s on 16 vCPUs (Intel Xeon).", "rev-vdW-DF2 single point on a slab in our DFT code, with a search for lower electronic states, 3 runs (80 to 95 atoms): 29 to 641 s each on 16 vCPUs (AMD EPYC).", "r²SCAN+rVV10 single point on a slab in our DFT code, with a search for lower electronic states, 2 runs (80 to 95 atoms): 193 to 497 s each on 16 vCPUs (AMD EPYC, Intel Xeon).", "optB88-vdW single point on a slab in our DFT code, with a search for lower electronic states, 2 runs (80 to 95 atoms): 49 to 109 s each on 16 vCPUs (AMD EPYC).", "RPBE single point on a slab in our DFT code, with a search for lower electronic states, 2 runs (80 to 95 atoms): 56 to 99 s each on 16 vCPUs (AMD EPYC).", "searches for saddles and their ends with a learned potential, and not DFT (95 atoms): 13 s on one shared H100.", "rev-vdW-DF2 force constants of an adsorbate by finite differences in our DFT code, 3 runs (95 atoms): 776 to 2,560 s each on 16 vCPUs (AMD EPYC, Intel Xeon)."]}